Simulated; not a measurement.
{"formula": "Pb3Fe2(PO4)4", "space_group": "P2_1/c", "property": "electric field gradients and quadrupole couplings", "method": {"name": "r²SCAN+U (U = 2.5 eV on Fe)", "program": "dft", "known_error": "In our tests on 74 crystals, none a known magnet or with a U, 83 quadrupole couplings lay typically 10% from the measured ones, but small ones can be far off, and in four salts with nearly degenerate d orbitals Fe's Mössbauer splittings were mostly 1.6 to 3 times too large."}, "notes": ["The gradients are for atoms at rest. Vzz is the tensor's principal value of largest size. A coupling is the size of eQVzz/h, for the isotope's tabulated quadrupole moment Q (Stone, IAEA, INDC(NDS)-0833, 2021). A site's number counts its element's sites in the structure's order.", "Spin–orbit coupling is left out, which can move the gradients at and beside Pb. In our tests it moved some heavy elements' by next to nothing, and Bi's in Bi₂Se₃ by over half.", "We haven't compared a gradient at Pb1 and Pb2 with measurement, so the known error doesn't cover it.", "The gradients are those of the magnetic state, whose order, uneven filling of the orbitals or slight distortion can give a site a gradient or an asymmetry that the structure's symmetry forbids. Where it makes a site's atoms differ, the largest is given. An NQR line leaves out the hyperfine field of that order, which would split it.", "The remaining notes are on the crystal's structure and ground state.", "In our tests on oxides, the gap in r²SCAN with a U missed measured ones by 0.5 eV on average, and was about as often too wide as too narrow.", "r²SCAN+U can choose the wrong magnetic order, or give one to a crystal that really has none."], "values": {"sites": {"Pb1": {"Vzz_1e21_V_per_m2": -10.2, "asymmetry": 0.65}, "Pb2": {"Vzz_1e21_V_per_m2": -13.9, "asymmetry": 0.55}, "Fe": {"Vzz_1e21_V_per_m2": -1.64, "asymmetry": 0.19}, "P1": {"Vzz_1e21_V_per_m2": 1.02, "asymmetry": 0.38}, "P2": {"Vzz_1e21_V_per_m2": 1.6, "asymmetry": 0.42}, "O1": {"Vzz_1e21_V_per_m2": 8.92, "asymmetry": 0.45, "Vzz_axis": "towards a neighbouring P", "isotope": "17O", "quadrupole_coupling_size_MHz": 5.52, "highest_NQR_line_MHz": 1.6}, "O2": {"Vzz_1e21_V_per_m2": 9.33, "asymmetry": 0.44, "Vzz_axis": "towards a neighbouring P", "isotope": "17O", "quadrupole_coupling_size_MHz": 5.78, "highest_NQR_line_MHz": 1.67}, "O3": {"Vzz_1e21_V_per_m2": 8.37, "asymmetry": 0.42, "Vzz_axis": "towards a neighbouring P", "isotope": "17O", "quadrupole_coupling_size_MHz": 5.18, "highest_NQR_line_MHz": 1.5}, "O4": {"Vzz_1e21_V_per_m2": 9.23, "asymmetry": 0.34, "Vzz_axis": "towards a neighbouring P", "isotope": "17O", "quadrupole_coupling_size_MHz": 5.72, "highest_NQR_line_MHz": 1.68}, "O5": {"Vzz_1e21_V_per_m2": 8.41, "asymmetry": 0.5, "Vzz_axis": "towards a neighbouring P", "isotope": "17O", "quadrupole_coupling_size_MHz": 5.2, "highest_NQR_line_MHz": 1.49}, "O6": {"Vzz_1e21_V_per_m2": 8.33, "asymmetry": 0.65, "Vzz_axis": "towards a neighbouring P", "isotope": "17O", "quadrupole_coupling_size_MHz": 5.16, "highest_NQR_line_MHz": 1.45}, "O7": {"Vzz_1e21_V_per_m2": 9.09, "asymmetry": 0.36, "Vzz_axis": "towards a neighbouring P", "isotope": "17O", "quadrupole_coupling_size_MHz": 5.62, "highest_NQR_line_MHz": 1.65}, "O8": {"Vzz_1e21_V_per_m2": 8.63, "asymmetry": 0.66, "Vzz_axis": "towards a neighbouring P", "isotope": "17O", "quadrupole_coupling_size_MHz": 5.34, "highest_NQR_line_MHz": 1.49}}}, "structure": {"cell": {"a": 9.033, "b": 9.1, "c": 9.358, "beta": 116.87}, "sites": [["Pb", "2a", 0, 0, 0], ["Pb", "4e", 0.3011, 0.208, 0.5326], ["Fe", "4e", 0.2462, 0.6327, 0.2428], ["P", "4e", 0.0191, 0.6375, 0.8437], ["P", "4e", 0.4258, 0.5886, 0.6394], ["O", "4e", 0.0789, 0.0034, 0.756], ["O", "4e", 0.0911, 0.7062, 0.7367], ["O", "4e", 0.0984, 0.2537, 0.1325], ["O", "4e", 0.1575, 0.5893, 0.0063], ["O", "4e", 0.3133, 0.0422, 0.1257], ["O", "4e", 0.389, 0.0469, 0.758], ["O", "4e", 0.3955, 0.6477, 0.4765], ["O", "4e", 0.4053, 0.7146, 0.7399]], "relaxed_in": "r²SCAN+U (U = 2.5 eV on Fe)", "starting_structure": "a measured one from the Crystallography Open Database"}, "ground_state": {"method": "r²SCAN+U", "program": "dft", "energy_above_hull_meV_per_atom": 0, "magnetic_order": "antiferromagnetic"}, "notes_on_the_results": {"notes": ["By Löwdin's projections, O2's p orbital along the axis of Vzz holds 1.57 electrons, and the two across it 1.78 each on average; O4's p orbital along the axis of Vzz holds 1.57 electrons, and the two across it 1.79 each on average; O7's p orbital along the axis of Vzz holds 1.58 electrons, and the two across it 1.79 each on average. These counts move charge from anions to cations, so they compare only between sites with like neighbours, and to about 0.03 electron. In our tests such counts followed large changes of a gradient, but not always those of about 10%."]}, "run_times": {"this_property": ["r²SCAN+U single point with electric field gradients (50 atoms, 60 k-points, spin-polarised): 3.1 min on 16 vCPUs (AMD EPYC).", "r²SCAN+U single point (50 atoms, 60 k-points, spin-polarised): 3.7 min on 16 vCPUs (AMD EPYC).", "Together these used 1.8 vCPU-hours."]}}